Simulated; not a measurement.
{"formula": "La3Ag5", "space_group": "Fdd2", "property": "relaxed structure and formation energy", "method": {"name": "r²SCAN", "program": "dft", "known_error": "On alloys and other crystals with few anions or none in our tests, it missed measured formation enthalpies by 0.05 eV per atom and volumes by 1.5% on average. Its competing phases and elements may have used any of our builds. Put on one zero, their energies agreed within 0.13 meV per atom in nine of ten, but about one magnetic run in fifty ended in another state."}, "notes": ["A learned potential took the relaxation's first steps, and DFT finished it. No distortion of lower symmetry was looked for, except any that an order of spins or orbitals brings, so the crystal may be unstable against one.", "The hull is built from a list of measured and predicted phases of these elements, in the same method. Most of those were relaxed by a learned potential and then loosely by DFT, which in a few left the potential's cell as it was.", "In our tests the cohesive energies of 22 transition metals missed by 0.4 eV per atom on average, and a compound carries its elements' errors in proportion.", "The states at the Fermi level are averaged over about 0.1 eV.", "A label such as La1 counts that element's sites, in the structure's order.", "The formation energy is relative to double hcp La and fcc Ag.", "Our list of phases has no other structure of this formula, so none was compared."], "values": {"formation_energy_eV_per_atom": -0.237, "energy_above_hull_meV_per_atom": 56, "cohesive_energy_eV_per_atom": 3.5, "band_gap_eV": 0.0, "states_at_fermi_level_per_eV_per_atom": 0.74, "unenhanced_sommerfeld_coefficient_mJ_per_K2_per_mol_of_atoms": 1.73, "density_g_per_cm3": 7.71, "volume_Å3_per_atom": 25.75, "magnetic_order": "none", "dimensions_of_bonding": 3, "is_polar": true, "nearest_neighbours_Å": {"Ag–Ag": 2.82, "La–Ag": 3.11}, "neighbours": {"La1": "8 Ag at 3.11 to 3.25 Å", "La2": "10 Ag at 3.13 to 3.76 Å and 1 La at 3.80 Å", "Ag1": "4 Ag (2 at 2.91 and 2 at 3.25 Å) and 6 La (4 at 3.21 and 2 at 3.33 Å)", "Ag2": "3 Ag (1 at 2.82, 1 at 2.83 and 1 at 2.91 Å) and 6 La at 3.11 to 3.38 Å", "Ag3": "4 Ag (1 at 2.82, 2 at 2.83 and 1 at 3.25 Å) and 6 La (4 at 3.13 to 3.34 and 2 at 3.76 to 3.84 Å)"}, "lowest_mixture_of_other_formulas": [{"formula": "LaAg2", "space_group": "Imma", "share_of_atoms": 0.75, "formation_energy_eV_per_atom": -0.3, "structure_is_from": "the Materials Project"}, {"formula": "LaAg", "space_group": "Pnma", "share_of_atoms": 0.25, "formation_energy_eV_per_atom": -0.268, "structure_is_by_analogy": true}], "energy_above_that_mixture_meV_per_atom": 56}, "structure": {"cell": {"a": 6.235, "b": 18.127, "c": 14.581}, "sites": [["La", "8a", 0, 0, 0], ["La", "16b", 0.0593, 0.1684, 0.5092], ["Ag", "8a", 0, 0, 0.4465], ["Ag", "16b", 0.0484, 0.1647, 0.0862], ["Ag", "16b", 0.0979, 0.1919, 0.8971]], "relaxed_in": "r²SCAN", "before_relaxation": {"source": "a calculated one from the Alexandria database", "space_group": "Fdd2", "cell": {"a": 6.255, "b": 18.243, "c": 14.685}, "sites": [["La", "8a", 0, 0, 0], ["La", "16b", 0.0582, 0.1686, 0.5078], ["Ag", "8a", 0, 0, 0.4465], ["Ag", "16b", 0.0462, 0.1651, 0.0853], ["Ag", "16b", 0.097, 0.1916, 0.8958]]}}, "notes_on_the_results": {"notes": ["The relaxed crystal is itself among the listed phases, one from Alexandria.", "No lower state came from starting with parallel or opposed spins. The first, coarse run had moments, which died in the relaxation."]}, "run_times": {"relaxation_and_ground_state": ["The learned potential PET-MAD, first guess at the structure, which DFT may not use (16 atoms): 15 s on 4 vCPUs (AMD EPYC).", "r²SCAN single point, 10 runs (16 atoms): from 21 s (81 k-points, light settings) to 3.0 min (81 k-points, spin-polarised, light settings) on 4 vCPUs, summing to 13 min.", "r²SCAN single point, 2 runs (16 atoms, 81 k-points, spin-polarised, light settings): 48 to 49 s each on 16 vCPUs (Intel Xeon).", "r²SCAN relaxation (16 atoms, 96 k-points, spin-polarised, 6 steps): 55 s on 16 vCPUs (AMD EPYC).", "r²SCAN relaxation (16 atoms, 96 k-points, spin-polarised, 6 steps): 8 s on one H100 GPU.", "r²SCAN single point with band energies (16 atoms, 160 k-points, bands at 121 k-points): 4 s on one H100 GPU.", "Together these used 95 vCPU-minutes and 12 s of an H100."]}}